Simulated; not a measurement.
{"fragment": "I", "formula": "I", "covered_by": "Al*, 23 in the cell, or 15.7 a nm²", "face": "θ-CuAl₂(001)", "about": "Part of a network of reactions for the thermal atomic layer deposition of CuAl2 on itself. The slab was cut from the crystal at rev-vdW-DF2's lattice (a = 6.044, c = 4.870 Å), and is 7.1 Å thick, with its lowest 55% of atoms held and Al outermost. In rev-vdW-DF2 it had the lowest surface energy of 29 endings of 9 low-index faces that aren't polar, each in its smallest cell, at chemical potentials midway between those of the film's equilibria with its two neighbouring solids. In rev-vdW-DF2's tests of this slab with Cl, CO and an adatom, a finer k-mesh than the energies' moved an energy of adsorption by up to 0.07 eV (5.8%), a wider cell (where the site was the same) by 0.02 eV (1.8%), and more held layers by 0.10 eV (8.0%), where the percentages are of those energies' mean size. The film is taken to be this form of the crystal, though it may grow in another, or be amorphous.", "method": "Plane-wave PAW DFT in our DFT code. rev-vdW-DF2 made the structures and vibrations, from starts that learned potentials proposed, and r²SCAN+rVV10, optB88-vdW and RPBE are single points on those structures. optB88-vdW is close kin to rev-vdW-DF2, so their agreement shows little. RPBE has no dispersion, so it binds large fragments too weakly, to the slab and to each other. A star marks what is adsorbed. Energies are electronic, with no zero-point energy unless they say so. PET-MAD ran with D3 dispersion. The slab is Al64Cu24, with its lowest 48 atoms held, in a cell of 1.46 nm² by 27.5 Å, with a dipole correction. Its k-mesh is 3×3 for structures and 3×3 for energies, which are extrapolated from a Gaussian smearing of 0.2 eV. Each energy had a search for lower electronic states. rev-vdW-DF2's also tested for a magnet, and the other methods have spin only where it found one. In a bond or a structure the slab's atoms are marked (s) and the layer's (l), and z is from the slab's highest atom under the layer alone. Atoms count as bonded within 1.22 times the sum of their covalent radii plus 0.1 Å, and hollows of different stacking aren't told apart. Wavenumbers are with the slab held still, so by the reduced mass the stretch of a bond to one of its atoms is too low, by up to about half where that atom is much the lighter. The layer is held still too, so the stretch of a heavy atom's bond to one of its light atoms can be several times too low. The layer serves as the surface. Its atoms stay near their places in the lowest arrangement found in which all touch the slab, and none of the slab's moves by over about 1.8 Å. Each energy is taken against that layer alone. Whatever the equation names is added to the whole layer. Whether such a layer would form, or last at a process's temperature, isn't tested here.", "the_layer_alone_in_rev-vdW-DF2": {"copies_by_their_bonds": {"Al to 4 Al and 1 Cu": 7, "Al to 1 Al": 6, "Al to 2 Al": 5, "Al to 3 Al": 3, "no bond to the slab": 2}, "contacts_of_bonding_length_between_copies": {"Al–Al": 59}}, "known_errors": ["Against 9 binding energies of H, O and small molecules on Ru, Rh and Ir, derived from measurements, the mean absolute error was 0.33 eV (29% of the mean size) in rev-vdW-DF2, 0.49 (43%) in r²SCAN+rVV10, 0.33 (29%) in optB88-vdW and 0.29 (25%) in RPBE. In rev-vdW-DF2, all of them were too strong. RPBE's error is mostly that of NH₃ and two alkanes, which it binds too weakly or not at all. In rev-vdW-DF2, 7 differences between them of over 0.2 eV (0.61 on average) were 25% off, and 100% had the right sign. So rev-vdW-DF2 missed our pass mark (0.2 eV and 25%, with differences under 50% off and 85% right in sign). Trends between faces are barely tested. No measured case had a halogen, a precursor or a large ligand, or was on Mo or a compound.", "That check is of clean faces. Among spectators only two values were checked, water's binding among O on Ru and CO's barrier to burning among O on Rh (with 0.44 of a layer, against the measured 0.5), and the mean absolute error was 0.18 eV (20% of the mean size) in rev-vdW-DF2, 0.33 (37%) in r²SCAN+rVV10, 0.18 (21%) in optB88-vdW and 0.27 (30%) in RPBE. These are too few for a pass.", "A lower arrangement may exist. A fragment that is no step's reactant has seldom had such a start.", "Of 161 random states and tops on covered faces, a search twice as long from another seed found one lower by over 0.1 eV for 29 (18%), by 1.12 eV at most, and only a higher one for 25. It found one for 1 of the 2 that had none.", "In 14 random cases with no spin in the narrower cells, VASP's r²SCAN+rVV10 gave the saddles' heights over their two ends within 0.008 eV of this program's on average (1.0% of their mean size), and 0.04 eV at worst."], "search": "The learned potential PET-MAD relaxed 32 starts. Another learned potential relaxed the lowest again, with more starts. DFT relaxed 5 of the proposed structures.", "reaction": "I(g) → I*", "its_energy_eV": {"covered": {"rev-vdW-DF2": -2.8, "r²SCAN+rVV10": -2.85, "optB88-vdW": -2.83, "RPBE": -2.41, "range": "0.44 eV, 16% of their mean size (0.05 eV without RPBE)", "signs": "agree"}, "clean": {"rev-vdW-DF2": -2.84, "r²SCAN+rVV10": -2.98, "optB88-vdW": -2.83, "RPBE": -2.38}}, "rise_from_the_clean_face_eV": {"rev-vdW-DF2": 0.05, "r²SCAN+rVV10": 0.13, "optB88-vdW": 0.0, "RPBE": -0.02, "range": "0.15 eV, of values near zero (0.13 eV without RPBE)", "signs": "too near zero to tell"}, "in_rev-vdW-DF2": {"bonded": "I to 1 Al", "bonded_on_the_clean_face": "I to 2 Al", "bonds_to_the_slab_Å": {"I1–Al(l)": [2.57]}, "bader_charge_e": -0.7, "work_function_eV": {"the_layer_alone": 4.32, "with_it": 4.63}, "structure_Å": "I1 0.00 0.00 5.36; Al(l) -0.66 0.55 2.94"}, "run_times": ["a search for a fragment's layers with the learned potential PET-MAD (116 atoms): 3,541 s on 16 vCPUs (AMD EPYC).", "anneals by molecular dynamics, and relaxations with a learned potential, and not DFT (111 atoms): 121 s on one shared H100.", "relaxations with a learned potential, and not DFT, 2 runs (111 to 112 atoms): 2 s each on one shared H100.", "rev-vdW-DF2 relaxation of a slab in our DFT code, 13 runs (111 to 112 atoms): 81 to 501 s each on 16 vCPUs (AMD EPYC, Intel Xeon).", "rev-vdW-DF2 single point on a slab in our DFT code, with a search for lower electronic states, 5 runs (111 to 112 atoms): 62 to 309 s each on 16 vCPUs (AMD EPYC, Intel Xeon).", "a search for a fragment's poses with the learned potential PET-MAD (112 atoms): 82 s on 16 vCPUs (AMD EPYC).", "r²SCAN+rVV10 single point on a slab in our DFT code, with a search for lower electronic states, 2 runs (111 to 112 atoms): 134 to 189 s each on 16 vCPUs (AMD EPYC).", "optB88-vdW single point on a slab in our DFT code, with a search for lower electronic states, 2 runs (111 to 112 atoms): 56 to 81 s each on 16 vCPUs (AMD EPYC, Intel Xeon).", "RPBE single point on a slab in our DFT code, with a search for lower electronic states, 2 runs (111 to 112 atoms): 63 to 68 s each on 16 vCPUs (Intel Xeon).", "rev-vdW-DF2 force constants of an adsorbate by finite differences in our DFT code (112 atoms): 262 s on 16 vCPUs (Intel Xeon)."]}